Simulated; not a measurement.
{"step": "AlClF2* → AlF2* + Cl*", "face": "Al₃Ta(110)", "about": "Part of a network of reactions for the thermal atomic layer deposition of Al3Ta on itself. The slab was cut from the crystal at rev-vdW-DF2's lattice (a = 3.846, c = 8.550 Å), and is 8.1 Å thick, with its lowest 57% of atoms held and Al outermost. In rev-vdW-DF2 it had the lowest surface energy of 23 endings of 9 low-index faces that aren't polar, each in its smallest cell, at chemical potentials midway between those of the film's equilibria with its two neighbouring solids. In rev-vdW-DF2's tests of this slab with Cl, CO and an adatom, a finer k-mesh than the energies' moved an energy of adsorption by up to 0.01 eV (0.7%), a wider cell (where the site was the same) by 0.01 eV (0.6%), and more held layers by 0.04 eV (2.3%), where the percentages are of those energies' mean size.", "method": "Plane-wave PAW DFT in our DFT code. rev-vdW-DF2 made the structures and vibrations, from starts that learned potentials proposed, and r²SCAN+rVV10, optB88-vdW and RPBE are single points on those structures. optB88-vdW is close kin to rev-vdW-DF2, so their agreement shows little, and RPBE has no dispersion, so it binds large fragments too weakly. A star marks what is adsorbed. Each fragment is alone in its cell on a clean face, where a film that grows is crowded and rough. Energies are electronic, with no zero-point energy unless they say so. The slab is Al66Ta18, with its lowest 48 atoms held, in a cell of 1.40 nm² by 25 Å, with a dipole correction. Its k-mesh is 2×2 shifted for structures and 3×3 for energies, which are extrapolated from a Gaussian smearing of 0.2 eV. Each energy had a search for lower electronic states. rev-vdW-DF2's also tested for a magnet, and the other methods have spin only where it found one. Wavenumbers are with the slab held still, so by the reduced mass the stretch of a bond to one of its atoms is too low, by up to about half where that atom is much the lighter. Reactants and products are each at their lowest found, and apart, from runs that aren't among those timed here. Free molecules and solids were relaxed in rev-vdW-DF2 too, in cells and meshes of their own, and each method has one cutoff for them and the slab. Atoms count as bonded within 1.22 times the sum of their covalent radii plus 0.1 Å, and hollows of different stacking aren't told apart.", "search": "The learned potential PET-MAD began 18 scans and 40 guesses with the bonds half made, and refined the lowest, which it also tried at 24 other places. Another learned potential climbed from 32 copies of the lowest tops. DFT tried 3 of the lowest paths, and a lower one may exist. Moves between sites and conformers are taken to be faster than the step. One calculator jumped between all these structures, which is the likely cause of any warning on its trajectory's energy.", "known_errors": ["Against 15 barriers of small molecules on Ru, Rh, Ir and NiAl, derived from measurements (three are those of functionals that match molecular beams, one of them RPBE), the mean absolute error was 0.41 eV (46% of the mean size) in rev-vdW-DF2, 0.50 (55%) in r²SCAN+rVV10, 0.35 (39%) in optB88-vdW and 0.16 (18%) in RPBE. On average rev-vdW-DF2 put the 7 from the gas 0.56 eV (77%) too low, the 5 splittings on the surface 0.29 eV (31%) too low and the 3 recombinations 0.28 eV (22%) too high. In rev-vdW-DF2, 29 differences between them of over 0.2 eV (0.87 on average) were 58% off, and 86% had the right sign. So rev-vdW-DF2 missed our pass mark (0.2 eV and 25%, with differences under 50% off and 85% right in sign). RPBE met it. Trends between faces are barely tested. No measured case had a halogen, a precursor or a large ligand, or was on Mo or a silicide.", "In all 26 whole reactions that were checked against tabulated enthalpies (of metal halides, carbonyls and RuO₄), all four methods put the way from the gaseous precursor to the film too far uphill, by a mean 1.6 to 1.9 eV a molecule (47% to 57% of the mean size). Their spread doesn't show this error, and how it's shared among the steps is unknown.", "A random 162 steps were searched again on PET-MAD alone, about three times as hard and from another seed. In rev-vdW-DF2 its top was over 0.1 eV lower (about 14% of a typical barrier) in 24, and that much higher in 11. Only 10 of the lower ones were converged saddles that lead to the products, and those were at most 0.5 eV lower.", "As a test of the program alone, VASP made r²SCAN+rVV10 single points on the same structures for 1099 steps of smaller fragments without spin. Its barriers differed from our DFT code's by a mean 0.004 eV (0.6% of their mean size), and by at most 0.03."], "outcome": "The top is a saddle that was converged on DFT's forces, with a negative curvature along its mode. DFT relaxations from its two sides gave the structures before and after it. Those could stop at 0.05 eV/Å, so either may be a shelf and no true minimum.", "top_above_the_reactants_eV": {"rev-vdW-DF2": 0.76, "r²SCAN+rVV10": 0.9, "optB88-vdW": 0.77, "RPBE": 0.65, "range": "0.25 eV, 32% of their mean size (0.14 eV without RPBE)"}, "top_above_the_free_molecule_eV": {"rev-vdW-DF2": -1.68, "r²SCAN+rVV10": -1.8, "optB88-vdW": -1.69, "RPBE": -1.1, "range": "0.70 eV, 45% of their mean size (0.12 eV without RPBE)", "signs": "agree"}, "reaction_energy_eV": {"rev-vdW-DF2": 0.69, "r²SCAN+rVV10": 0.82, "optB88-vdW": 0.72, "RPBE": 0.61, "range": "0.21 eV, 30% of their mean size (0.13 eV without RPBE)", "signs": "agree"}, "rates": {"about": "By transition-state theory, at kT/h over the highest in free energy of the top and the two sides, with no tunnelling, diffusion or count of equivalent paths. Where two fragments meet, a constant is per site, and is to be multiplied by both coverages. The adsorbate's atoms vibrate harmonically on a rigid slab, with imaginary modes and those under 50 cm⁻¹ raised to that, which understates the entropy of what is loosely bound.", "°C": [200, 300, 400], "forward": {"rev-vdW-DF2_zero_point_change_to_the_top_eV": -0.01, "rev-vdW-DF2_prefactor_over_the_top_at_300_°C_per_s": "9.9e+12", "log10_rate_constant_per_s": {"rev-vdW-DF2": [5.1, 6.5, 7.5], "r²SCAN+rVV10": [3.6, 5.2, 6.4], "optB88-vdW": [5.0, 6.4, 7.4], "RPBE": [6.2, 7.4, 8.2], "range": [2.6, 2.2, 1.8], "range_without_RPBE": [1.5, 1.3, 1.1]}}, "backward": {"rev-vdW-DF2_zero_point_change_to_the_top_eV": 0.0, "rev-vdW-DF2_prefactor_over_the_top_at_300_°C_per_s": "2.6e+12", "log10_rate_constant_per_s": {"rev-vdW-DF2": [11.7, 11.9, 11.9], "r²SCAN+rVV10": [11.6, 11.8, 11.9], "optB88-vdW": [12.0, 12.0, 12.1], "RPBE": [12.0, 12.1, 12.1], "range": [0.4, 0.3, 0.2], "range_without_RPBE": [0.4, 0.2, 0.2]}}, "from_the_gas": {"about": "Of an ideal gas that is trapped at every collision, and then either leaves or takes this step, on 15 sites a nm².", "collisions_per_site_and_s_at_10_Pa": [8100.0, 7300.0, 6800.0], "log10_chance_per_collision": {"rev-vdW-DF2": [0.0, 0.0, 0.0], "r²SCAN+rVV10": [0.0, 0.0, 0.0], "optB88-vdW": [0.0, 0.0, 0.0], "RPBE": [0.0, 0.0, 0.0], "range": [0.0, 0.0, 0.0], "range_without_RPBE": [0.0, 0.0, 0.0]}}}, "in_rev-vdW-DF2": {"apart": {"AlClF2*": "Al to 4 Al and 1 Ta; F to 1 Al (×2)", "AlF2*": "Al to 4 Al and 1 Ta; F to 1 Al", "Cl*": "Cl to 2 Al"}, "along_the_path": {"before": {"eV_against_the_top_on_the_structures_mesh": -0.64, "parting_Al1–Cl2_Å": 2.31, "bonded": "Al to 4 Al and 1 Ta; Cl to 1 Al; F to 1 Al"}, "top": {"eV_against_the_top_on_the_structures_mesh": 0.0, "parting_Al1–Cl2_Å": 5.13, "bonded": "Al to 4 Al and 1 Ta; Cl to 1 Al; F to 1 Al"}, "after": {"eV_against_the_top_on_the_structures_mesh": -0.11, "parting_Al1–Cl2_Å": 5.91, "bonded": "Al to 4 Al and 1 Ta; Cl to 2 Al; F to 1 Al"}}, "at_the_top": {"bonds_to_the_slab_Å": {"Al1–Ta(s)": [2.64], "Al1–Al(s)": [2.77, 2.96, 3.01, 3.15], "Cl2–Al(s)": [2.2], "F4–Al(s)": [1.92]}, "own_bonds_Å": {"Al1–F3": 1.67, "Al1–F4": 1.82}, "bader_charge_e": -1.23, "bader_charges_e": {"Al1": 1.43, "Cl2": -0.83, "F3": -0.88, "F4": -0.96}, "work_function_eV": {"clean": 4.01, "with_it": 4.8}, "d_band_centre_of_the_bonded_atoms_when_clean_eV": 0.47, "largest_move_of_a_slab_atom_Å": 0.21, "wavenumbers_cm-1": "26i 54 61 95 108 166 187 225 278 327 502 802", "structure_Å": "Al1 0.00 0.00 1.41; Cl2 -4.40 2.46 2.35; F3 0.58 0.62 2.85; F4 -1.07 -1.40 1.88; Ta(s) 0.17 0.14 -1.21; Al(s) 1.58 -2.03 -0.06; Al(s) -1.20 2.35 -0.04; Al(s) -1.28 -2.07 0.09; Al(s) 1.56 2.33 -0.03; Al(s) -3.91 2.29 0.20"}}, "notes": ["No barrier was sought between the gas and its adsorbed state."], "run_times": ["a search for a fragment's poses with the learned potential PET-MAD (88 atoms): 601 s on 16 vCPUs (Intel Xeon).", "a search for a step's saddles with the learned potential PET-MAD (88 atoms): 477 s on 16 vCPUs (AMD EPYC).", "rev-vdW-DF2 search for a saddle and its ends in our DFT code, with the learned potential PET-MAD choosing the steps, 2 runs (88 atoms): 291 to 2,268 s each on 16 vCPUs (AMD EPYC, Intel Xeon).", "rev-vdW-DF2 relaxation of a slab in our DFT code (84 atoms): 35 s on 16 vCPUs (AMD EPYC).", "rev-vdW-DF2 single point on a slab in our DFT code, with a search for lower electronic states, 3 runs (84 to 88 atoms): 18 to 240 s each on 16 vCPUs (AMD EPYC).", "r²SCAN+rVV10 single point on a slab in our DFT code, with a search for lower electronic states, 2 runs (84 to 88 atoms): 123 to 126 s each on 16 vCPUs (AMD EPYC).", "optB88-vdW single point on a slab in our DFT code, with a search for lower electronic states, 2 runs (84 to 88 atoms): 29 to 146 s each on 16 vCPUs (AMD EPYC, Intel Xeon).", "RPBE single point on a slab in our DFT code, with a search for lower electronic states, 2 runs (84 to 88 atoms): 28 to 38 s each on 16 vCPUs (AMD EPYC).", "searches for saddles and their ends with a learned potential, and not DFT (88 atoms): 6 s on one shared H100.", "rev-vdW-DF2 force constants of an adsorbate by finite differences in our DFT code (88 atoms): 544 s on 16 vCPUs (AMD EPYC)."]}